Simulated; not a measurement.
{"series": "Ions by the loss of X from SiCpX, in the gas", "what_changes": "the ligand X", "about": "These values are gathered from the members' own records, and the series may have further members that aren't given here. A pair of members is compared in the methods that have both. The methods disagree on it if two put it in opposite orders, each by more than any stated margin, and it's otherwise too close to tell if one is within that margin. Signs are counted likewise. A percentage is null where the mean size is within the margin. Agreement between methods doesn't show that they're right.", "quantities": [{"quantity": "the threshold at 0 K of dissociative attachment, with the electron on what is lost, in eV", "methods_and_checks": ["A threshold is the least energy that an electron has to bring for the parts at rest, with no barrier or resonance calculated, and a negative one means that the step gives out energy. Single points in PySCF, in a triple-zeta basis with diffuse functions (quadruple zeta for CCSD(T)), on ωB97X-D3(BJ) structures, with a shared spin–orbit shift and, unless the value is vertical, zero-point energy. A member may never have been made. Each ion has the lowest form that any start reached. Other isomers weren't searched for, and may lie lower. Thresholds of attachment aren't checked against measurements."], "members": [{"member": "e⁻ + SiCpH → SiCp + H⁻ (X = H)", "ωB97M-V": 2.39, "PBE0-D3(BJ)": 2.36, "r²SCAN-D4": 2.29, "B2GP-PLYP-D3(BJ)": 2.55, "CCSD(T)": 2.4}, {"member": "e⁻ + SiCpMe → SiCp + CH3⁻ (X = Me)", "ωB97M-V": 2.96, "PBE0-D3(BJ)": 2.92, "r²SCAN-D4": 2.82, "B2GP-PLYP-D3(BJ)": 2.95, "CCSD(T)": 2.9}, {"member": "e⁻ + SiCpF → SiCp + F⁻ (X = F)", "ωB97M-V": 3.07, "PBE0-D3(BJ)": 2.88, "r²SCAN-D4": 2.9, "B2GP-PLYP-D3(BJ)": 2.93, "CCSD(T)": 2.97}, {"member": "e⁻ + SiCpCl → SiCp + Cl⁻ (X = Cl)", "ωB97M-V": 1.03, "PBE0-D3(BJ)": 0.94, "r²SCAN-D4": 0.89, "B2GP-PLYP-D3(BJ)": 0.99, "CCSD(T)": 0.96}], "agreement": {"margin": 0.05, "all methods": {"on_each_member's_sign": {"agree": 4, "disagree": 0}, "on_each_pair's_order": {"agree": 5, "disagree": 0, "too_close_to_tell": 1}}, "PBE0-D3(BJ) against ωB97M-V": {"on_each_member's_sign": {"agree": 4, "disagree": 0}, "on_each_pair's_order": {"agree": 5, "disagree": 0, "too_close_to_tell": 1}, "mean_difference": -0.0875, "mean_absolute_difference_as_percent_of_the_mean_size": 3.7, "mean_absolute_difference_in_changes_between_members_as_percent_of_their_mean_size": 7.9}, "r²SCAN-D4 against ωB97M-V": {"on_each_member's_sign": {"agree": 4, "disagree": 0}, "on_each_pair's_order": {"agree": 6, "disagree": 0}, "mean_difference": -0.138, "mean_absolute_difference_as_percent_of_the_mean_size": 5.8, "mean_absolute_difference_in_changes_between_members_as_percent_of_their_mean_size": 3.1}, "B2GP-PLYP-D3(BJ) against ωB97M-V": {"on_each_member's_sign": {"agree": 4, "disagree": 0}, "on_each_pair's_order": {"agree": 5, "disagree": 0, "too_close_to_tell": 1}, "mean_difference": -0.0075, "mean_absolute_difference_as_percent_of_the_mean_size": 3.7, "mean_absolute_difference_in_changes_between_members_as_percent_of_their_mean_size": 13.9}, "CCSD(T) against ωB97M-V": {"on_each_member's_sign": {"agree": 4, "disagree": 0}, "on_each_pair's_order": {"agree": 6, "disagree": 0}, "mean_difference": -0.055, "mean_absolute_difference_as_percent_of_the_mean_size": 2.5, "mean_absolute_difference_in_changes_between_members_as_percent_of_their_mean_size": 5.1}}}, {"quantity": "the threshold at 0 K of dissociative ionisation, in eV", "methods_and_checks": ["A threshold is the least energy that an electron has to bring for the parts at rest, with no barrier or resonance calculated, and a negative one means that the step gives out energy. Single points in PySCF, in a triple-zeta basis with diffuse functions (quadruple zeta for CCSD(T)), on ωB97X-D3(BJ) structures, with a shared spin–orbit shift and, unless the value is vertical, zero-point energy. A member may never have been made. Each ion has the lowest form that any start reached. Other isomers weren't searched for, and may lie lower. The check that follows covers only the members that are marked as within it. On 16 measured thresholds of dissociative ionisation (of halomethanes, three hydrides and three carbonyls), ωB97M-V is off by a mean of 0.25 eV (2.1%), which passes the limit of 3% that was set beforehand, as do its trends."], "members": [{"member": "e⁻ + SiCpH → SiCp⁺ (rearranged) + H + 2 e⁻ (X = H)", "note": "SiCp⁺ has 2 new Si–C contacts at a bonding distance (2.14 Å). So this value isn't comparable with an intact ion's.", "ωB97M-V": 7.92, "PBE0-D3(BJ)": 7.96, "r²SCAN-D4": 8.07, "B2GP-PLYP-D3(BJ)": 8.0, "CCSD(T)": 8.07}, {"member": "e⁻ + SiCpMe → SiCp⁺ (rearranged) + CH3 + 2 e⁻ (X = Me)", "note": "SiCp⁺ has 2 new Si–C contacts at a bonding distance (2.14 Å). So this value isn't comparable with an intact ion's.", "ωB97M-V": 7.79, "PBE0-D3(BJ)": 7.86, "r²SCAN-D4": 7.79, "B2GP-PLYP-D3(BJ)": 7.84, "CCSD(T)": 7.9}, {"member": "e⁻ + SiCpF → SiCp⁺ (rearranged) + F + 2 e⁻ (X = F)", "note": "SiCp⁺ has 2 new Si–C contacts at a bonding distance (2.14 Å). So this value isn't comparable with an intact ion's.", "ωB97M-V": 11.18, "PBE0-D3(BJ)": 11.11, "r²SCAN-D4": 11.29, "B2GP-PLYP-D3(BJ)": 11.23, "CCSD(T)": 11.26}, {"member": "e⁻ + SiCpCl → SiCp⁺ (rearranged) + Cl + 2 e⁻ (X = Cl)", "note": "SiCp⁺ has 2 new Si–C contacts at a bonding distance (2.14 Å). So this value isn't comparable with an intact ion's.", "ωB97M-V": 9.39, "PBE0-D3(BJ)": 9.48, "r²SCAN-D4": 9.57, "B2GP-PLYP-D3(BJ)": 9.44, "CCSD(T)": 9.43}], "agreement": {"margin": 0.05, "all methods": {"on_each_member's_sign": {"agree": 4, "disagree": 0}, "on_each_pair's_order": {"agree": 6, "disagree": 0}}, "PBE0-D3(BJ) against ωB97M-V": {"on_each_member's_sign": {"agree": 4, "disagree": 0}, "on_each_pair's_order": {"agree": 6, "disagree": 0}, "mean_difference": 0.0325, "mean_absolute_difference_as_percent_of_the_mean_size": 0.7, "mean_absolute_difference_in_changes_between_members_as_percent_of_their_mean_size": 4.4}, "r²SCAN-D4 against ωB97M-V": {"on_each_member's_sign": {"agree": 4, "disagree": 0}, "on_each_pair's_order": {"agree": 6, "disagree": 0}, "mean_difference": 0.11, "mean_absolute_difference_as_percent_of_the_mean_size": 1.2, "mean_absolute_difference_in_changes_between_members_as_percent_of_their_mean_size": 5.0}, "B2GP-PLYP-D3(BJ) against ωB97M-V": {"on_each_member's_sign": {"agree": 4, "disagree": 0}, "on_each_pair's_order": {"agree": 6, "disagree": 0}, "mean_difference": 0.0575, "mean_absolute_difference_as_percent_of_the_mean_size": 0.6, "mean_absolute_difference_in_changes_between_members_as_percent_of_their_mean_size": 0.8}, "CCSD(T) against ωB97M-V": {"on_each_member's_sign": {"agree": 4, "disagree": 0}, "on_each_pair's_order": {"agree": 6, "disagree": 0}, "mean_difference": 0.095, "mean_absolute_difference_as_percent_of_the_mean_size": 1.0, "mean_absolute_difference_in_changes_between_members_as_percent_of_their_mean_size": 3.1}}}, {"quantity": "the threshold at 0 K of dissociative attachment, with the electron on what remains, in eV", "methods_and_checks": ["A threshold is the least energy that an electron has to bring for the parts at rest, with no barrier or resonance calculated, and a negative one means that the step gives out energy. Single points in PySCF, in a triple-zeta basis with diffuse functions (quadruple zeta for CCSD(T)), on ωB97X-D3(BJ) structures, with a shared spin–orbit shift and, unless the value is vertical, zero-point energy. A member may never have been made. Each ion has the lowest form that any start reached. Other isomers weren't searched for, and may lie lower. Thresholds of attachment aren't checked against measurements."], "members": [{"note": "The methods disagree on the spin of SiCp⁻: the triplet is lower in r²SCAN-D4, by up to 0.04 eV. The relaxed SiCp⁻ is taken as the singlet in every method.", "ωB97M-V": 2.48, "PBE0-D3(BJ)": 2.35, "r²SCAN-D4": 2.36, "B2GP-PLYP-D3(BJ)": 2.47, "CCSD(T)": 2.36}, {"note": "The methods disagree on the spin of SiCp⁻: the triplet is lower in r²SCAN-D4, by up to 0.04 eV. The relaxed SiCp⁻ is taken as the singlet in every method.", "ωB97M-V": 2.35, "PBE0-D3(BJ)": 2.24, "r²SCAN-D4": 2.08, "B2GP-PLYP-D3(BJ)": 2.31, "CCSD(T)": 2.19}, {"note": "The methods disagree on the spin of SiCp⁻: the triplet is lower in r²SCAN-D4, by up to 0.04 eV. The relaxed SiCp⁻ is taken as the singlet in every method.", "ωB97M-V": 5.73, "PBE0-D3(BJ)": 5.5, "r²SCAN-D4": 5.58, "B2GP-PLYP-D3(BJ)": 5.7, "CCSD(T)": 5.55}, {"note": "The methods disagree on the spin of SiCp⁻: the triplet is lower in r²SCAN-D4, by up to 0.04 eV. The relaxed SiCp⁻ is taken as the singlet in every method.", "ωB97M-V": 3.95, "PBE0-D3(BJ)": 3.86, "r²SCAN-D4": 3.85, "B2GP-PLYP-D3(BJ)": 3.91, "CCSD(T)": 3.72}]}]}